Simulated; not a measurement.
{"title": "Electromigration barriers: the Hf vacancy on HfSi2(021)", "crystal": {"formula": "HfSi2", "structure": "C49", "space group": "Cmcm (63)", "r²SCAN conventional cell's edges in Å, and its angles": [3.656, 14.59, 3.641, 90.0, 90.0, 90.0]}, "face": "An ideal cut, bare and relaxed, with no search for a reconstruction or segregation. It has Si outermost. Of this plane's 6 ideal cuts it's the lowest in r²SCAN, at the exact composition. Of the 5 densest lattice planes that were compared, this has the lowest r²SCAN surface energy, as the mean of a cut's two sides. Those cuts are all between whole layers. A face with only part of its top layer wasn't among them, and can be lower.", "method": "Plane-wave PAW DFT, in a periodic slab of 126 atoms, 8.9 Å thick, with its lowest layers held, about 15 Å of vacuum and a dipole correction, at the perfect crystal's lattice at 0 K, with no spin–orbit coupling or zero-point energy. The learned potential PET-MAD proposed the starting structures, and gives none of the values. Structures and vibrations are r²SCAN's, without spin, with 0.25 eV of Gaussian smearing and k-points about 0.21 Å⁻¹ apart. Energies are single points on an interpolated mesh that is twice as fine, extrapolated from 0.15 eV of smearing to none, each with a search for lower electronic and magnetic states at 0.39 Å⁻¹. PBEsol and RPBE take those structures, scaled to their own volumes of the crystal. The smooth cutoff's middle is 360 eV in r²SCAN and 360 eV in the others. In our usual cell, of 90 sites, the defect came too near its own image, so the whole search was repeated in this wider one. Forms or routes that had seemed lower in a narrower cell were then tried in this one by DFT, where they fitted. The runs below include every cell's, and our tests of size began from the usual cells. The chemical potentials come from a bulk cell of 108 sites. The vibrations of form 2, form 4, form 3, the saddle of hop 21 and the saddle of hop 25 were run separately, in 75 minutes on an H100, and aren't among its listed runs.", "lab_check": "This method missed its lab check. The main method differed from 11 measured barriers of a metal's own adatom, on faces of Al, Cu, Ir, Rh and W, by 22% on average (9 too high), and gave no value for 1 more. Our limit for passing is 20%. Vacancies, formation energies and compounds' faces are unchecked.", "our_tests": "In r²SCAN, on pure metals, larger slabs moved 47 defects' easiest barriers on average by 5% of their mean size (0.29 eV at most, and 8 by over 10%), their formation energies by 10% (0.22 eV, and 22), and 39 activation energies by 4% (0.28 eV, and 7). Denser k-points moved barriers and activation energies by under 1% on average, and δD's prefactor by up to twofold. Compounds' faces weren't tested so. A search can miss a lower form or route. ", "about": "As this defect travels it carries 1 Hf atom the other way. A migration barrier is the highest saddle of the lowest route found on which the defect advances without end, over the lowest form that has the same atoms, which needn't lie on that route. How much it carries depends on its number too, so the activation energy adds its formation energy, with atoms taken from or given to the bulk. That is an effective energy at 300 °C, with the chemical potentials that the bulk's single defects set at the exact composition. δD is its number per area in equilibrium, with its vibrations' entropy, times its diffusion coefficient and an atom's volume, on a terrace with no steps or thermal expansion. Neither δD nor the activation energy is given where it forms for under 0.15 eV in this slab, since a face with so cheap a defect wouldn't stay as it was cut. Rates are from classical harmonic transition-state theory, with the forms in equilibrium with each other, and are poor for barriers under about 0.15 eV. All methods use r²SCAN's vibrations of all the free atoms, in which any mode under 0.7 THz counts as that, but for a saddle's unstable one. Diffusion is that of a walk on the listed hops. A hop with no prefactor of its own takes that of r²SCAN's limiting one, and a form with no vibrations of its own takes the entropy of r²SCAN's lowest. The walk's count of parallel paths can be threefold off. The temperatures stand for a working chip, an accelerated test and the hottest step in making its wiring, at zero pressure. The current's force isn't calculated here. Lengths are in Å, volumes in Å³, charges in e and moments in μB. Bader charges are rough, and are left out where the program found their basins unstable. In r²SCAN the Hf vacancy on (021) rests at 0 K as Si vacancy, Hf vacancy and Si adatom, which is 0.42 eV lower, and its barrier counts from there.", "search": {"about": "The potential tried hops of near atoms of either element into an empty site, and of two in a chain where one alone fell back. The defect had to stay within about 5 Å across, with at most three further misplaced atoms or empty sites, and no deeper than 1.6 Å. That width left out its displaced neighbours. A second search, from another seed, went on from the first. It sought no saddle over 7 eV. r²SCAN screened the likely hops by single points, and refined the lowest routes by climbing-image elastic bands.", "on the potential": {"forms": 94, "elastic bands": 660}, "in r²SCAN": {"single points": 59, "relaxations": 29, "elastic bands": 42}}, "supercell": [[12.7962, -8.1532, 0.0], [12.7962, 8.1532, 0.0], [0.0, 0.0, 24.0]], "top layers of the clean face, in r²SCAN": {"Si": {"mean Bader charge": -0.67}, "Hf": {"mean Bader charge": 1.55}}, "forms, with energies over each method's lowest": [{"form": 1, "energy, eV": {"r²SCAN": 0.0, "PBEsol": 0.0, "RPBE": 0.01}, "in r²SCAN": {"parts": [{"part": "Si vacancy", "site's depth under the top": 0.0, "neighbours": {"Si": "1 at 2.11, 1 at 4.06", "Hf": "1 at 2.85, 2 at 2.88"}, "neighbours in the perfect cell": {"Si": "1 at 2.33", "Hf": "2 at 2.77, 2 at 2.82"}, "neighbours' mean Bader charges": {"Si": -0.59, "Hf": 1.52}}, {"part": "Hf vacancy", "site's depth under the top": 1.1, "neighbours": {"Si": "1 at 1.90, 1 at 2.52, 1 at 2.56, 1 at 2.57, 1 at 2.65, 1 at 2.71, 1 at 2.74, 1 at 2.91"}, "neighbours in the perfect cell": {"Si": "3 at 2.71, 3 at 2.77, 2 at 2.80"}, "neighbours' mean Bader charges": {"Si": -0.5}}, {"part": "Si adatom", "height over the top": -0.03, "straight beneath": "no atom", "neighbours": {"Si": "1 at 2.35, 1 at 2.41, 1 at 2.45, 1 at 2.97", "Hf": "1 at 2.66"}, "Bader charge": -0.25}], "the parts' distances from each other": [2.77, 4.06, 1.9], "structure": {"elements, in order": "Si35Hf14Si49Hf27", "positions": [[14.6242, -5.1878, 6.5], [16.4523, -0.4143, 6.8479], [14.6242, -1.2335, 8.4739], [14.6242, -4.6131, 8.8218], [14.6242, -6.8142, 9.7581], [5.4841, 2.9654, 6.5], [20.1083, -0.4143, 6.8479], [18.2803, -1.2335, 8.4739], [18.2803, -4.6131, 8.8218], [5.4841, 1.339, 9.7581], [9.1401, 2.9654, 6.5], [23.7644, -0.4143, 6.8479], [21.9364, -1.2335, 8.4739], [9.1402, 3.5401, 8.8218], [9.1401, 1.339, 9.7581], [12.7962, 2.9654, 6.5], [1.828, -0.4143, 6.8479], [12.7962, 6.9197, 8.4739], [12.7962, 3.5401, 8.8218], [12.7962, 1.339, 9.7581], [16.4523, 2.9654, 6.5], [5.4841, -0.4143, 6.8479], [3.6561, -1.2335, 8.4739], [16.4523, 3.5401, 8.8218], [16.4523, 1.339, 9.7581], [20.1083, 2.9654, 6.5], [9.1402, -0.4143, 6.8479], [7.3121, -1.2335, 8.4739], [7.3121, -4.6131, 8.8218], [20.1083, 1.339, 9.7581], [10.9682, -5.1878, 6.5], [12.7962, -0.4143, 6.8479], [10.9682, -1.2335, 8.4739], [10.9682, -4.6131, 8.8218], [10.9682, -6.8142, 9.7581], [16.4523, -3.1134, 7.5355], [3.6561, 1.4656, 7.7863], [20.1083, -3.1134, 7.5355], [7.3121, 1.4656, 7.7863], [10.9682, 5.0398, 7.5355], [10.9682, 1.4656, 7.7863], [14.6242, 5.0398, 7.5355], [14.6242, 1.4656, 7.7863], [5.4841, -3.1134, 7.5355], [18.2803, 1.4656, 7.7863], [9.1402, -3.1134, 7.5355], [21.9364, 1.4656, 7.7863], [12.7962, -3.1134, 7.5355], [12.7962, -6.6876, 7.7863], [16.461, -2.0388, 10.121], [14.6256, -2.7879, 11.7385], [14.623, -6.222, 12.1155], [16.3866, -0.2253, 13.2831], [16.45, -3.6077, 13.4513], [14.5476, -4.3022, 14.8201], [1.829, 0.005, 15.4031], [20.1088, -2.0513, 10.1186], [18.2976, -2.8364, 11.7191], [5.478, 1.9538, 12.122], [20.1289, -0.1971, 13.0545], [7.3226, 4.4264, 13.4498], [18.2517, -4.3708, 14.949], [5.4612, 0.0049, 15.3895], [10.9705, 6.093, 10.1242], [9.1483, 5.2994, 11.7295], [9.1388, 1.9698, 12.127], [23.7693, -0.2166, 13.0706], [10.9643, 4.4101, 13.4465], [9.1557, 3.7484, 14.9784], [9.0993, -0.009, 15.3955], [14.6232, 6.0844, 10.1325], [12.8001, 5.2891, 11.7399], [12.7696, 1.8787, 12.1248], [1.8307, -0.2144, 13.0871], [14.618, 4.4221, 13.4489], [12.7807, 3.7279, 14.9672], [13.2007, -2.4569, 15.354], [5.477, -2.0589, 10.1262], [16.4445, 5.2874, 11.7433], [16.4667, 1.8655, 12.1131], [5.4715, -0.2102, 13.0767], [18.2701, 4.4192, 13.4441], [16.452, 3.6945, 14.9561], [12.9473, -0.0626, 15.4189], [9.1232, -2.0464, 10.1128], [7.3003, -2.8517, 11.7335], [20.1268, 1.9616, 12.1077], [9.1118, -0.1902, 13.0709], [9.1175, -3.7277, 13.4781], [7.2891, -4.416, 14.9663], [20.051, 0.0024, 15.3819], [12.7899, -2.0362, 10.0972], [10.9365, -2.8296, 11.6916], [10.9677, -6.209, 12.1182], [12.9269, -0.3529, 13.095], [12.6965, -3.7302, 13.3219], [10.9976, -4.4113, 14.9563], [23.7699, -0.0153, 15.3838], [16.4386, -4.7227, 10.8069], [14.6476, -0.1382, 11.0931], [3.6613, 1.7445, 14.1203], [7.3118, 3.4034, 10.7752], [18.261, -0.1452, 11.1253], [7.3036, 1.7128, 14.1056], [18.369, -1.7819, 14.2349], [10.9667, 3.4002, 10.7739], [21.9423, -0.1469, 11.0976], [10.9629, 1.6706, 14.122], [21.9314, -1.7789, 14.285], [14.6207, 3.3725, 10.801], [12.7971, 8.0, 11.1093], [14.6058, 1.7347, 14.0456], [12.7938, 6.3671, 14.2891], [18.2779, 3.3939, 10.7812], [3.6502, -0.1521, 11.1073], [18.3102, 1.7356, 14.0519], [3.6496, -1.7898, 14.2979], [9.1452, -4.7435, 10.7762], [7.3062, -0.1457, 11.101], [21.9259, 1.6958, 14.1149], [7.2941, -1.7794, 14.2832], [12.8039, -4.7235, 10.7794], [10.9776, -0.1469, 11.1214], [12.7813, -6.4189, 14.1066], [10.8938, -1.7625, 14.232]]}}}, {"form": 2, "energy, eV": {"r²SCAN": 0.04, "PBEsol": 0.05, "RPBE": 0.0}, "in r²SCAN": {"parts": [{"part": "Si vacancy", "site's depth under the top": 0.0}, {"part": "Si on Hf's site", "site's depth under the top": 1.1}], "the parts' distances from each other, from an antisite's lattice site": [2.77], "other atoms far off any site, with that distance": [["Si", 0.68], ["Si", 0.67]], "its vibrations' entropy over form 1's, in k": -0.6, "its share of these defects at 300 °C": 0.17}}, {"form": 3, "energy, eV": {"r²SCAN": 0.11, "PBEsol": 0.36, "RPBE": 0.12}, "in r²SCAN": {"parts": [{"part": "Si vacancy", "site's depth under the top": 0.0}, {"part": "Si on Hf's site", "site's depth under the top": 1.1}], "the parts' distances from each other, from an antisite's lattice site": [2.77], "other atoms far off any site, with that distance": [["Si", 1.3], ["Si", 1.0]], "its vibrations' entropy over form 1's, in k": -4.3}}, {"form": 4, "energy, eV": {"r²SCAN": 0.13, "PBEsol": 0.23, "RPBE": 0.09}, "in r²SCAN": {"parts": [{"part": "Si vacancy", "site's depth under the top": 0.4}, {"part": "Si on Hf's site", "site's depth under the top": 1.1}], "the parts' distances from each other, from an antisite's lattice site": [2.71], "other atoms far off any site, with that distance": [["Si", 1.23], ["Si", 0.89]], "its vibrations' entropy over form 1's, in k": -0.7, "its share of these defects at 300 °C": 0.03}}, {"form": 5, "energy, eV": {"r²SCAN": 0.42, "PBEsol": 0.55, "RPBE": 0.37}, "in r²SCAN": {"parts": [{"part": "Hf vacancy", "site's depth under the top": 1.3}], "other atoms far off any site, with that distance": [["Si", 1.69], ["Si", 1.69]]}}, {"form": 6, "energy, eV": {"r²SCAN": 0.46, "PBEsol": 0.4, "RPBE": 0.42}, "in r²SCAN": {"parts": [{"part": "Si vacancy", "site's depth under the top": 0.0}, {"part": "Si on Hf's site", "site's depth under the top": 1.1}], "the parts' distances from each other, from an antisite's lattice site": [2.77], "other atoms far off any site, with that distance": [["Si", 1.38], ["Si", 1.02]]}}, {"form": 7, "energy, eV": {"r²SCAN": 0.46, "PBEsol": 0.43, "RPBE": 0.39}, "in r²SCAN": {"parts": [{"part": "Si vacancy", "site's depth under the top": 0.0}, {"part": "Si on Hf's site", "site's depth under the top": 1.3}], "the parts' distances from each other, from an antisite's lattice site": [2.82], "other atoms far off any site, with that distance": [["Si", 1.71], ["Si", 1.19], ["Si", 0.75]]}}, {"form": 8, "energy, eV": {"r²SCAN": 0.5, "PBEsol": 0.52, "RPBE": 0.43}, "in r²SCAN": {"parts": [{"part": "Si vacancy", "site's depth under the top": 0.4}, {"part": "Si on Hf's site", "site's depth under the top": 1.3}], "the parts' distances from each other, from an antisite's lattice site": [2.88], "other atoms far off any site, with that distance": [["Si", 1.49], ["Si", 1.32], ["Si", 0.96]]}}, {"form": 9, "energy, eV": {"r²SCAN": 0.61, "PBEsol": 0.67, "RPBE": 0.51}, "in r²SCAN": {"parts": [{"part": "Hf vacancy", "site's depth under the top": 1.1}], "other atoms far off any site, with that distance": [["Si", 1.97]]}}, {"form": 10, "energy, eV": {"r²SCAN": 0.66, "PBEsol": 0.71, "RPBE": 0.57}, "in r²SCAN": {"parts": [{"part": "Hf vacancy", "site's depth under the top": 1.3}], "other atoms far off any site, with that distance": [["Si", 1.69]]}}, {"form": 11, "energy, eV": {"r²SCAN": 0.68, "PBEsol": 0.64, "RPBE": 0.6}, "in r²SCAN": {"parts": [{"part": "Hf vacancy", "site's depth under the top": 1.1}]}}, {"form": 12, "energy, eV": {"r²SCAN": 0.78, "PBEsol": 0.71, "RPBE": 0.66}, "in r²SCAN": {"parts": [{"part": "Si vacancy", "site's depth under the top": 0.0}, {"part": "Si on Hf's site", "site's depth under the top": 1.3}], "the parts' distances from each other, from an antisite's lattice site": [2.82], "other atoms far off any site, with that distance": [["Si", 1.19], ["Si", 0.98]]}}, {"form": 13, "energy, eV": {"r²SCAN": 0.8, "PBEsol": 0.93, "RPBE": 0.72}, "in r²SCAN": {"parts": [{"part": "Hf vacancy", "site's depth under the top": 1.3}], "other atoms far off any site, with that distance": [["Si", 1.99]]}}, {"form": 14, "energy, eV": {"r²SCAN": 0.85, "PBEsol": 0.81, "RPBE": 0.74}, "in r²SCAN": {"parts": [{"part": "Hf vacancy", "site's depth under the top": 1.3}]}}, {"form": 15, "energy, eV": {"r²SCAN": 0.87, "RPBE": 0.76}, "in r²SCAN": {"parts": [{"part": "Hf vacancy", "site's depth under the top": 1.1}], "other atoms far off any site, with that distance": [["Si", 1.97], ["Si", 1.69]]}}, {"form": 16, "energy, eV": {"PBEsol": 0.96, "RPBE": 0.87}, "in r²SCAN": {"parts": [{"part": "Hf vacancy", "site's depth under the top": 1.1}], "other atoms far off any site, with that distance": [["Si", 1.71]]}}, {"form": 17, "energy, eV": {"r²SCAN": 1.06, "PBEsol": 1.13, "RPBE": 0.97}, "in r²SCAN": {"parts": [{"part": "Si vacancy", "site's depth under the top": 0.0}, {"part": "Si on Hf's site", "site's depth under the top": 1.3}], "the parts' distances from each other, from an antisite's lattice site": [2.82], "other atoms far off any site, with that distance": [["Si", 1.58], ["Si", 0.98]]}}, {"form": 18, "energy, eV": {"r²SCAN": 1.14, "PBEsol": 1.08, "RPBE": 1.05}, "in r²SCAN": {"parts": [{"part": "Hf vacancy", "site's depth under the top": 1.3}], "other atoms far off any site, with that distance": [["Si", 1.46], ["Si", 1.27]]}}, {"form": 19, "energy, eV": {"r²SCAN": 1.81, "PBEsol": 2.05, "RPBE": 1.64}, "in r²SCAN": {"parts": [{"part": "Hf vacancy", "site's depth under the top": 1.3}], "other atoms far off any site, with that distance": [["Si", 1.95], ["Si", 1.67]]}}, {"form": 20, "energy, eV": {"r²SCAN": 2.02, "PBEsol": 1.94, "RPBE": 1.84}, "in r²SCAN": {"parts": [{"part": "Si vacancy", "site's depth under the top": 1.9}, {"part": "Hf vacancy", "site's depth under the top": 1.1}, {"part": "Si on Hf's site", "site's depth under the top": 1.3}, {"part": "Hf on Si's site", "site's depth under the top": 0.4}, {"part": "Si adatom", "height over the top": -0.07, "straight beneath": "no atom", "neighbours": {"Si": "1 at 2.40, 1 at 2.43, 1 at 2.47", "Hf": "1 at 2.69, 1 at 2.85"}}], "dumbbell": "Si and Si share Hf's site, 2.43 Å apart.", "the parts' distances from each other, from an antisite's lattice site": [2.8, 2.8, 2.48, 3.68, 5.02, 2.71, 1.77, 2.88, 4.99, 2.13], "other atoms far off any site, with that distance": [["Si", 1.45], ["Hf", 1.27], ["Si", 1.27], ["Si", 1.0]]}}, {"form": 21, "energy, eV": {"r²SCAN": 2.3, "PBEsol": 2.08, "RPBE": 1.96}, "in r²SCAN": {"parts": [{"part": "Si vacancy", "site's depth under the top": 0.4}, {"part": "Hf vacancy", "site's depth under the top": 1.1}, {"part": "Si on Hf's site", "site's depth under the top": 1.3}, {"part": "Hf on Si's site", "site's depth under the top": 1.9}, {"part": "Si adatom", "height over the top": 0.22, "straight beneath": "Si, 2.4 down", "neighbours": {"Si": "1 at 2.33, 2 at 2.38", "Hf": "1 at 2.88"}}], "the parts' distances from each other, from an antisite's lattice site": [2.71, 2.88, 2.48, 5.5, 5.02, 2.8, 5.93, 2.8, 4.73, 4.2], "other atoms far off any site, with that distance": [["Hf"], ["Si", 0.83], ["Si", 0.61]]}}, {"form": 22, "energy, eV": {"r²SCAN": 2.31, "PBEsol": 2.4, "RPBE": 2.15}, "in r²SCAN": {"parts": [{"part": "Si vacancy", "site's depth under the top": 0.0}, {"part": "Hf vacancy", "site's depth under the top": 1.3}, {"part": "Hf vacancy", "site's depth under the top": 1.3}, {"part": "Hf on Si's site", "site's depth under the top": 0.4}, {"part": "Si adatom", "height over the top": -0.18, "straight beneath": "no atom", "neighbours": {"Si": "2 at 2.47, 1 at 2.64, 1 at 2.77", "Hf": "1 at 2.69, 1 at 2.72"}}, {"part": "Si adatom", "height over the top": 0.21, "straight beneath": "Si, 2.4 down", "neighbours": {"Si": "1 at 2.30, 1 at 2.40", "Hf": "1 at 2.76, 1 at 2.80, 1 at 2.95"}}], "dumbbell": "Si and Si share Hf's site, 2.47 Å apart.", "the parts' distances from each other, from an antisite's lattice site": [2.82, 5.89, 5.26, 2.27, 7.06, 3.66, 2.88, 1.58, 4.79, 2.88, 3.66, 3.21, 3.47, 2.01, 5.09], "other atoms far off any site, with that distance": [["Si", 1.47], ["Si", 1.27], ["Hf", 1.12]]}}, {"form": 23, "energy, eV": {"r²SCAN": 2.33, "PBEsol": 2.46, "RPBE": 2.19}, "in r²SCAN": {"parts": [{"part": "Si vacancy", "site's depth under the top": 0.4}, {"part": "Hf vacancy", "site's depth under the top": 1.3}, {"part": "Si on Hf's site", "site's depth under the top": 1.3}, {"part": "Hf on Si's site", "site's depth under the top": 0.4}, {"part": "Si adatom", "height over the top": 0.19, "straight beneath": "Si, 2.4 down", "neighbours": {"Si": "1 at 2.30, 1 at 2.39", "Hf": "1 at 2.76, 1 at 2.81, 1 at 3.00"}}], "the parts' distances from each other, from an antisite's lattice site": [5.92, 2.88, 3.66, 5.38, 3.66, 2.88, 3.1, 2.88, 4.66, 1.88], "other atoms far off any site, with that distance": [["Hf", 1.22], ["Si", 1.13], ["Si", 1.02]]}}, {"form": 24, "energy, eV": {"r²SCAN": 2.79, "PBEsol": 2.99, "RPBE": 2.6}, "in r²SCAN": {"parts": [{"part": "Hf vacancy", "site's depth under the top": 1.3}, {"part": "Hf vacancy", "site's depth under the top": 1.3}, {"part": "Hf on Si's site", "site's depth under the top": 0.4}, {"part": "Si adatom", "height over the top": 0.21, "straight beneath": "Si, 2.4 down", "neighbours": {"Si": "1 at 2.31, 1 at 2.40", "Hf": "1 at 2.74, 1 at 2.82, 1 at 2.96"}}], "the parts' distances from each other, from an antisite's lattice site": [3.66, 2.88, 4.75, 2.88, 3.17, 1.96], "other atoms far off any site, with that distance": [["Hf", 1.13], ["Si", 1.12]]}}, {"form": 25, "energy, eV": {"r²SCAN": 2.91, "PBEsol": 2.89, "RPBE": 2.63}, "in r²SCAN": {"parts": [{"part": "Hf vacancy", "site's depth under the top": 1.3}, {"part": "Hf vacancy", "site's depth under the top": 1.1}, {"part": "Hf on Si's site", "site's depth under the top": 1.9}, {"part": "Si adatom", "height over the top": 0.2, "straight beneath": "Si, 2.4 down", "neighbours": {"Si": "1 at 2.37, 2 at 2.41", "Hf": "1 at 2.84, 1 at 2.95"}}], "the parts' distances from each other, from an antisite's lattice site": [5.02, 2.8, 4.51, 2.8, 5.78, 4.01], "other atoms far off any site, with that distance": [["Si", 1.62], ["Hf", 1.29], ["Si", 0.73]]}}], "hops, with energies likewise": [{"hop": 1, "from form": 4, "to form": 6, "moves": ["Si goes 1.9 Å, from off the sites to Si's site", "Si goes 1.32 Å"], "saddle, eV": {"r²SCAN": 0.65, "PBEsol": 0.64, "RPBE": 0.6}}, {"hop": 2, "from form": 5, "to form": 10, "moves": ["Si goes 1.52 Å, from off the sites to Si's site"], "saddle, eV": {"r²SCAN": 0.66, "PBEsol": 0.72, "RPBE": 0.57}}, {"hop": 3, "from form": 12, "to form": 7, "moves": ["Si goes 1.38 Å, from Si's site to off the sites"], "saddle, eV": {"r²SCAN": 0.77, "PBEsol": 0.71, "RPBE": 0.66}}, {"hop": 4, "from form": 4, "to form": 11, "moves": ["Si goes 1.98 Å, from off the sites to Si's site", "Si goes 1.01 Å, from off the sites to Si's site"], "saddle, eV": {"r²SCAN": 0.89, "PBEsol": 0.88, "RPBE": 0.79}, "note": "To within 0.15 Å, its saddle is also that of this hop in another orientation, and they share its rate in the diffusion."}, {"hop": 5, "from form": 14, "to form": 10, "moves": ["Si goes 1.59 Å, from Si's site to off the sites"], "saddle, eV": {"r²SCAN": 0.9, "PBEsol": 0.87, "RPBE": 0.78}}, {"hop": 6, "from form": 11, "to form": 6, "moves": ["Si goes 2.05 Å, from Si's site to off the sites"], "saddle, eV": {"r²SCAN": 0.91, "PBEsol": 0.82, "RPBE": 0.83}}, {"hop": 7, "from form": 10, "to form": 7, "moves": ["Si goes 2.58 Å, from Si's site to Hf's site", "Si goes 1.28 Å, from Si's site to off the sites"], "saddle, eV": {"r²SCAN": 0.97, "PBEsol": 0.96, "RPBE": 0.87}}, {"hop": 8, "from form": 7, "to form": 8, "moves": ["Si goes 2.36 Å", "Si goes 1.45 Å, from Hf's site to off the sites"], "saddle, eV": {"r²SCAN": 0.97, "PBEsol": 1.09, "RPBE": 0.89}}, {"hop": 9, "from form": 16, "to form": 11, "moves": ["Si goes 1.71 Å, from off the sites to Si's site"], "saddle, eV": {"r²SCAN": 1.1, "PBEsol": 1.02, "RPBE": 0.96}}, {"hop": 10, "from form": 11, "to form": 9, "moves": ["Si goes 2.07 Å, from Si's site to off the sites"], "saddle, eV": {"r²SCAN": 1.14, "RPBE": 1.0}}, {"hop": 11, "from form": 12, "to form": 17, "moves": ["Si goes 1.26 Å"], "saddle, eV": {"r²SCAN": 1.13, "PBEsol": 1.01, "RPBE": 0.97}}, {"hop": 12, "from form": 17, "to form": 18, "moves": ["Si goes 1.13 Å"], "saddle, eV": {"r²SCAN": 1.17, "PBEsol": 1.18, "RPBE": 1.09}}, {"hop": 13, "from form": 13, "to form": 18, "moves": ["Si goes 1.49 Å, from Si's site to off the sites", "Si goes 1.03 Å"], "saddle, eV": {"r²SCAN": 1.27, "PBEsol": 1.23, "RPBE": 1.17}}, {"hop": 14, "from form": 13, "to form": 14, "moves": ["Si goes 2.14 Å, from off the sites to Si's site"], "saddle, eV": {"r²SCAN": 1.36, "PBEsol": 1.21, "RPBE": 1.21}, "note": "To within 0.15 Å, its saddle is also that of this hop in another orientation, and they share its rate in the diffusion."}, {"hop": 15, "from form": 16, "to form": 15, "moves": ["Si goes 2.04 Å, from Si's site to off the sites"], "saddle, eV": {"r²SCAN": 1.34, "PBEsol": 1.32, "RPBE": 1.2}}, {"hop": 16, "from form": 19, "to form": 13, "moves": ["Si goes 1.69 Å, from off the sites to Si's site"], "saddle, eV": {"r²SCAN": 1.86, "PBEsol": 1.99, "RPBE": 1.69}}, {"hop": 17, "from form": 8, "to form": 20, "moves": ["Hf goes 2.46 Å, from Hf's site to off the sites", "Si goes 1.58 Å", "Si goes 1.73 Å, from Si's site to off the sites", "Si goes 1.64 Å, from Si's site to off the sites", "Si goes 1.15 Å, from off the sites to Si's site"], "saddle, eV": {"r²SCAN": 2.48, "PBEsol": 2.39, "RPBE": 2.23}}, {"hop": 18, "from form": 14, "to form": 21, "moves": ["Si goes 3.02 Å, from Si's site to Hf's site", "Hf goes 2.8 Å, from Hf's site to off the sites", "Si goes 2.36 Å, from Si's site to Si's site", "Si goes 1.89 Å, from Si's site to off the sites", "Si swings aside and back"], "saddle, eV": {"r²SCAN": 2.63, "PBEsol": 2.53, "RPBE": 2.38}}, {"hop": 19, "from form": 19, "to form": 23, "moves": ["Si goes 2.2 Å, from Si's site to off the sites", "Hf goes 1.85 Å, from Hf's site to off the sites", "Si goes 1.76 Å, from off the sites to Si's site", "Si goes 1.05 Å, from Si's site to off the sites"], "saddle, eV": {"r²SCAN": 2.74, "PBEsol": 2.71, "RPBE": 2.54}}, {"hop": 20, "from form": 22, "to form": 23, "moves": ["Si goes 2.45 Å, from off the sites to Si's site", "Si swings aside and back"], "saddle, eV": {"r²SCAN": 2.76, "PBEsol": 2.78, "RPBE": 2.54}}, {"hop": 21, "from form": 13, "to form": 24, "moves": ["Hf goes 2.17 Å, from Hf's site to off the sites", "Si goes 1.02 Å, from Si's site to off the sites"], "saddle, eV": {"r²SCAN": 2.86, "PBEsol": 3.02, "RPBE": 2.65}, "r²SCAN Vineyard prefactor from form 1, THz": 140.0}, {"hop": 22, "from form": 10, "to form": 24, "moves": ["Hf goes 2.22 Å, from Hf's site to off the sites", "Si goes 1.08 Å, from Si's site to off the sites"], "saddle, eV": {"r²SCAN": 2.97, "PBEsol": 3.0, "RPBE": 2.74}, "r²SCAN Vineyard prefactor from form 1, THz": 1200.0}, {"hop": 23, "from form": 25, "to form": 5, "moves": ["Hf goes 2.52 Å, from off the sites to Hf's site", "Si goes 2.17 Å, from Si's site to Si's site"], "saddle, eV": {"r²SCAN": 2.96, "PBEsol": 2.91, "RPBE": 2.69}}, {"hop": 24, "from form": 7, "to form": 22, "moves": ["Hf goes 2.18 Å, from Hf's site to off the sites", "Si goes 1.14 Å, from Si's site to off the sites"], "saddle, eV": {"r²SCAN": 3.01, "PBEsol": 2.99, "RPBE": 2.75}, "r²SCAN Vineyard prefactor from form 1, THz": 160.0}, {"hop": 25, "from form": 9, "to form": 20, "moves": ["Si goes 3.35 Å, from Si's site to off the sites", "Hf goes 2.71 Å, from Hf's site to off the sites", "Si goes 1.39 Å", "Si goes 1.57 Å, from Si's site to off the sites", "Si goes 1.56 Å, from Si's site to off the sites"], "saddle, eV": {"r²SCAN": 3.15, "PBEsol": 3.14, "RPBE": 2.86}, "r²SCAN Vineyard prefactor from form 1, THz": 500.0}, {"hop": 26, "from form": 14, "to form": 4, "moves": ["Hf goes 3.53 Å, from Hf's site to Hf's site", "Si goes 2.09 Å, from Si's site to off the sites", "Si swings aside and back", "Si goes 1.21 Å, from Si's site to off the sites"], "saddle, eV": {"r²SCAN": 3.19, "PBEsol": 3.25, "RPBE": 2.88}, "r²SCAN Vineyard prefactor from form 1, THz": 27.0}], "directions": {"along [100]": {"the hops in one period of r²SCAN's route, each in some orientation and sense": [22, 21, 14, 5], "limiting hop": {"r²SCAN": 22, "PBEsol": 24, "RPBE": 22}, "migration barrier, eV": {"r²SCAN": 2.97, "PBEsol": 2.99, "RPBE": 2.74, "spread": "0.25 eV, or 8% of their mean size"}, "form 1 isn't on this route, whose barrier from its own lowest form is, in eV": {"r²SCAN": 2.31, "PBEsol": 2.31, "RPBE": 2.17}, "each method's limiting saddle over the plain Hf vacancy on (021), eV": {"r²SCAN": 2.55, "PBEsol": 2.44, "RPBE": 2.37}, "activation energy, with its formation, eV": {"r²SCAN": 3.96, "PBEsol": 4.06, "RPBE": 3.69, "spread": "0.37 eV, or 9% of their mean size"}, "rates": {"r²SCAN unstable mode, i THz": 1.7, "r²SCAN Vineyard prefactor from form 1, in the fixed cell, THz": 1200.0, "prefactor in a method with another limiting hop or lowest form, from r²SCAN's vibrations of those, as used, THz": {"PBEsol": 160.0, "RPBE": 2300.0}, "log10 of the passages over one such saddle each way, per second, over the number of defects in the lowest form": {"100 °C": {"r²SCAN": -25.0, "PBEsol": -26.2}, "300 °C": {"r²SCAN": -11.0, "PBEsol": -12.1}, "400 °C": {"r²SCAN": -7.1, "PBEsol": -8.2}}}, "log10 of the defect's own diffusion coefficient at 300 °C, in cm²/s": {"r²SCAN": -26.2, "PBEsol": -26.9}, "log10 of δD, in cm³/s": {"100 °C": {"r²SCAN": -61.0, "PBEsol": -63.1}, "300 °C": {"r²SCAN": -42.5, "PBEsol": -43.9}, "400 °C": {"r²SCAN": -37.4, "PBEsol": -38.6}}, "doubts": ["Some of these results are doubtful; see the notes after them."], "limiting saddle, in r²SCAN": {"moving atoms": [{"element": "Hf", "off the straight line": 0.17, "neighbours": {"Si": "1 at 2.59, 3 at 2.75, 1 at 2.91, 1 at 2.99, 1 at 3.13"}, "Bader charge": 1.57}, {"element": "Si", "off the straight line": 0.03, "neighbours": {"Si": "1 at 2.39, 1 at 2.63", "Hf": "2 at 2.75"}, "Bader charge": -0.54}], "structure": {"elements, in order": "Si35Hf14Si49Hf27", "positions": [[14.6242, -5.1878, 6.5], [16.4523, -0.4143, 6.8479], [14.6242, -1.2335, 8.4739], [14.6242, -4.6131, 8.8218], [14.6242, -6.8142, 9.7581], [5.4841, 2.9654, 6.5], [20.1083, -0.4143, 6.8479], [18.2803, -1.2335, 8.4739], [18.2803, -4.6131, 8.8218], [5.4841, 1.339, 9.7581], [9.1402, 2.9654, 6.5], [23.7644, -0.4143, 6.8479], [21.9364, -1.2335, 8.4739], [9.1402, 3.5401, 8.8218], [9.1402, 1.339, 9.7581], [12.7962, 2.9654, 6.5], [1.828, -0.4143, 6.8479], [12.7962, 6.9197, 8.4739], [12.7962, 3.5401, 8.8218], [12.7962, 1.339, 9.7581], [16.4523, 2.9654, 6.5], [5.4841, -0.4143, 6.8479], [3.6561, -1.2335, 8.4739], [16.4523, 3.5401, 8.8218], [16.4523, 1.339, 9.7581], [20.1083, 2.9654, 6.5], [9.1402, -0.4143, 6.8479], [7.3121, -1.2335, 8.4739], [7.3121, -4.6131, 8.8218], [20.1083, 1.339, 9.7581], [10.9682, -5.1878, 6.5], [12.7962, -0.4143, 6.8479], [10.9682, -1.2335, 8.4739], [10.9682, -4.6131, 8.8218], [10.9682, -6.8142, 9.7581], [16.4523, -3.1134, 7.5355], [3.6561, 1.4656, 7.7863], [20.1083, -3.1134, 7.5355], [7.3121, 1.4656, 7.7863], [10.9682, 5.0398, 7.5355], [10.9682, 1.4656, 7.7863], [14.6242, 5.0398, 7.5355], [14.6242, 1.4656, 7.7863], [5.4841, -3.1134, 7.5355], [18.2803, 1.4656, 7.7863], [9.1402, -3.1134, 7.5355], [21.9364, 1.4656, 7.7863], [12.7962, -3.1134, 7.5355], [12.7962, -6.6876, 7.7863], [16.4866, -2.0495, 10.1041], [14.6551, -2.8457, 11.7228], [14.5553, -6.2246, 12.1631], [16.4564, -0.2226, 13.0762], [16.4963, -3.7054, 13.4611], [12.7989, -3.5293, 15.6518], [1.7239, 0.1119, 15.3756], [20.1063, -2.0622, 10.124], [18.2877, -2.8617, 11.752], [5.5005, 1.9141, 12.1138], [20.1471, -0.1339, 13.0725], [7.2956, 4.4002, 13.4532], [18.2826, -4.4067, 14.9898], [5.5273, -0.0586, 15.3814], [10.9671, 6.0952, 10.1388], [9.1441, 5.2822, 11.7255], [9.1466, 1.9351, 12.1263], [23.6636, -0.0735, 13.2813], [10.9592, 4.4524, 13.4472], [9.144, 3.7155, 14.9583], [9.1984, -0.0758, 15.3879], [14.6074, 6.1132, 10.1259], [12.7889, 5.3064, 11.752], [12.8072, 1.9437, 12.1209], [1.8191, -0.1962, 13.0828], [14.6042, 4.4698, 13.4578], [12.7756, 3.7942, 14.9713], [12.7946, 0.0525, 15.3985], [5.4849, -2.058, 10.1281], [16.4451, 5.2986, 11.7315], [16.4647, 1.9465, 12.119], [5.5159, -0.2684, 13.0647], [18.24, 4.4509, 13.3905], [16.4473, 3.7768, 14.9626], [16.4695, -0.034, 15.3914], [9.1319, -2.037, 10.1099], [7.3282, -2.8679, 11.7405], [20.2349, 2.0234, 12.218], [9.1688, -0.2494, 13.0714], [9.2502, -3.9343, 13.5262], [7.1607, -4.4404, 14.927], [20.2843, 0.0786, 15.3999], [12.798, -2.0542, 10.1248], [10.9092, -2.8425, 11.7205], [10.8246, -6.2856, 12.0391], [12.8032, -0.2265, 13.0828], [12.8443, -3.5728, 13.2005], [14.509, -4.7863, 14.7858], [22.8952, 0.4004, 15.4946], [16.4431, -4.7663, 10.8023], [14.6357, -0.1514, 11.098], [3.7179, 1.6818, 14.0946], [7.3088, 3.388, 10.7773], [18.2825, -0.157, 11.104], [7.3281, 1.6669, 14.1014], [18.3369, -1.759, 14.3037], [10.9745, 3.3948, 10.7796], [21.9327, -0.1612, 11.0853], [10.9724, 1.7087, 14.0986], [21.8771, -1.8276, 14.2612], [14.6252, 3.4098, 10.7847], [12.7755, 8.0141, 11.1465], [14.6383, 1.7197, 14.1066], [12.7748, 6.4403, 14.2904], [18.2938, 3.3905, 10.7754], [3.6581, -0.1581, 11.109], [18.2904, 1.7167, 14.104], [3.6488, -1.7534, 14.2977], [9.1261, -4.7253, 10.7224], [7.322, -0.1583, 11.1005], [23.8195, 6.2989, 14.2816], [7.3604, -1.846, 14.2979], [12.7641, -4.7769, 10.7891], [10.9733, -0.1485, 11.0949], [11.5169, -5.6451, 14.447], [14.6157, -1.7939, 14.2953]]}}, "notes_on_the_results": {"doubts": ["Hop 22's Vineyard prefactor from form 2 is 2300 THz, about a hundredfold or more from our hops' median. We haven't tested whether the harmonic approximation holds there, so the rates or diffusion that rest on it, in RPBE, may be far off."]}}, "across [100]": {"the hops in one period of r²SCAN's route, each in some orientation and sense": [26, 4, 10, 25, 17, 8, 7, 5], "limiting hop": {"r²SCAN": 26, "PBEsol": 26, "RPBE": 26}, "migration barrier, eV": {"r²SCAN": 3.19, "PBEsol": 3.25, "RPBE": 2.88, "spread": "0.37 eV, or 12% of their mean size"}, "form 1 isn't on this route, whose barrier from its own lowest form is, in eV": {"r²SCAN": 3.06, "PBEsol": 3.02, "RPBE": 2.79}, "each method's limiting saddle over the plain Hf vacancy on (021), eV": {"r²SCAN": 2.77, "PBEsol": 2.69, "RPBE": 2.51}, "activation energy, with its formation, eV": {"r²SCAN": 4.18, "PBEsol": 4.31, "RPBE": 3.83, "spread": "0.49 eV, or 12% of their mean size"}, "rates": {"r²SCAN unstable mode, i THz": 0.9, "r²SCAN Vineyard prefactor from form 1, in the fixed cell, THz": 27.0, "prefactor in a method with another limiting hop or lowest form, from r²SCAN's vibrations of those, as used, THz": {"RPBE": 51.0}, "log10 of the passages over one such saddle each way, per second, over the number of defects in the lowest form": {"100 °C": {"r²SCAN": -29.7, "PBEsol": -30.4, "RPBE": -25.2}, "300 °C": {"r²SCAN": -14.6, "PBEsol": -15.1, "RPBE": -11.6, "spread": 3.5}, "400 °C": {"r²SCAN": -10.5, "PBEsol": -10.9, "RPBE": -7.8, "spread": 3.1}}}, "log10 of the defect's own diffusion coefficient at 300 °C, in cm²/s": {"r²SCAN": -28.9, "PBEsol": -29.4, "RPBE": -26.2}, "log10 of δD, in cm³/s": {"100 °C": {"r²SCAN": -64.9, "PBEsol": -66.7, "RPBE": -60.2, "spread": 6.5}, "300 °C": {"r²SCAN": -45.2, "PBEsol": -46.4, "RPBE": -42.1, "spread": 4.3}, "400 °C": {"r²SCAN": -39.8, "PBEsol": -40.8, "RPBE": -37.1, "spread": 3.7}}, "limiting saddle, in r²SCAN": {"moving atoms": [{"element": "Hf", "off the straight line": 0.91, "neighbours": {"Si": "1 at 2.51, 1 at 2.64, 1 at 2.66, 1 at 2.69, 1 at 2.75"}, "Bader charge": 1.49}, {"element": "Si", "off the straight line": 0.18, "neighbours": {"Si": "1 at 2.38, 2 at 2.43, 1 at 3.01", "Hf": "1 at 2.66"}, "Bader charge": -0.13}, {"element": "Si", "off the straight line": 0.84, "neighbours": {"Si": "1 at 2.41, 1 at 2.98", "Hf": "2 at 2.68, 1 at 2.70"}, "Bader charge": -0.78}, {"element": "Si", "off the straight line": 0.28, "neighbours": {"Si": "1 at 2.35", "Hf": "1 at 2.64, 1 at 2.73, 1 at 2.78"}, "Bader charge": -0.67}], "structure": {"elements, in order": "Si35Hf14Si49Hf27", "positions": [[14.6242, -5.1878, 6.5], [16.4523, -0.4143, 6.8479], [14.6242, -1.2335, 8.4739], [14.6242, -4.6131, 8.8218], [14.6242, -6.8142, 9.7581], [5.4841, 2.9654, 6.5], [20.1083, -0.4143, 6.8479], [18.2803, -1.2335, 8.4739], [18.2803, -4.6131, 8.8218], [5.4841, 1.339, 9.7581], [9.1402, 2.9654, 6.5], [23.7644, -0.4143, 6.8479], [21.9364, -1.2335, 8.4739], [9.1402, 3.5401, 8.8218], [9.1402, 1.339, 9.7581], [12.7962, 2.9654, 6.5], [1.828, -0.4143, 6.8479], [12.7962, 6.9197, 8.4739], [12.7962, 3.5401, 8.8218], [12.7962, 1.339, 9.7581], [16.4523, 2.9654, 6.5], [5.4841, -0.4143, 6.8479], [3.6561, -1.2335, 8.4739], [16.4523, 3.5401, 8.8218], [16.4523, 1.339, 9.7581], [20.1083, 2.9654, 6.5], [9.1402, -0.4143, 6.8479], [7.3121, -1.2335, 8.4739], [7.3121, -4.6131, 8.8218], [20.1083, 1.339, 9.7581], [10.9682, -5.1878, 6.5], [12.7962, -0.4143, 6.8479], [10.9682, -1.2335, 8.4739], [10.9682, -4.6131, 8.8218], [10.9682, -6.8142, 9.7581], [16.4523, -3.1134, 7.5355], [3.6561, 1.4656, 7.7863], [20.1083, -3.1134, 7.5355], [7.3121, 1.4656, 7.7863], [10.9682, 5.0398, 7.5355], [10.9682, 1.4656, 7.7863], [14.6242, 5.0398, 7.5355], [14.6242, 1.4656, 7.7863], [5.4841, -3.1134, 7.5355], [18.2803, 1.4656, 7.7863], [9.1402, -3.1134, 7.5355], [21.9364, 1.4656, 7.7863], [12.7962, -3.1134, 7.5355], [12.7962, -6.6876, 7.7863], [16.4473, -2.048, 10.1237], [14.6251, -2.8474, 11.7356], [14.699, -6.1302, 12.233], [16.4362, -0.2432, 13.0664], [16.4313, -3.7936, 13.4102], [14.4652, -4.3909, 14.8977], [1.4613, 0.0728, 15.6141], [20.1084, -2.0584, 10.1151], [18.2692, -2.8488, 11.7289], [5.3664, 2.0127, 12.2344], [20.1235, -0.2591, 13.0424], [7.3408, 4.4989, 13.399], [18.3819, -4.3886, 14.8996], [6.5722, 0.0269, 15.9021], [10.9862, 6.1154, 10.1184], [9.1515, 5.2987, 11.7236], [9.1477, 1.9598, 12.0918], [23.7698, -0.1977, 13.0782], [10.9686, 4.4177, 13.4403], [9.1536, 3.7598, 14.9528], [8.9424, -0.03, 15.4632], [14.6108, 6.1143, 10.1378], [12.8313, 5.2932, 11.766], [12.7612, 1.9215, 12.1104], [1.8762, -0.0942, 13.3071], [14.5307, 4.3619, 13.4348], [12.7755, 3.7384, 15.0034], [12.7594, -0.0378, 15.364], [5.4993, -2.0472, 10.12], [16.4693, 5.2507, 11.5727], [16.4449, 1.9384, 12.1553], [5.6343, -0.1828, 13.08], [18.3679, 4.2958, 13.3698], [16.4894, 5.7364, 13.8996], [16.4389, 0.1038, 15.3879], [9.1347, -2.0528, 10.107], [7.2906, -2.8891, 11.7059], [20.1274, 1.9243, 12.1013], [9.0996, -0.1948, 13.0889], [9.1369, -3.7563, 13.4199], [7.2982, -4.4745, 14.9693], [20.1146, -0.0569, 15.3596], [12.7851, -2.053, 10.1116], [10.9478, -2.8526, 11.729], [10.9603, -6.2059, 12.0923], [12.7622, -0.2616, 13.0484], [12.7268, -3.6539, 13.3992], [10.941, -4.3655, 14.9636], [23.7412, -0.001, 15.3988], [16.4471, -4.7457, 10.7538], [14.6153, -0.1484, 11.0962], [14.6264, -1.7819, 14.3019], [7.3015, 3.394, 10.7745], [18.2746, -0.1512, 11.0933], [7.3384, 1.8347, 14.0431], [18.2407, -1.7842, 14.2871], [10.9726, 3.4092, 10.7702], [21.9474, -0.1594, 11.0883], [10.9314, 1.7107, 14.1102], [21.955, -1.7761, 14.2747], [14.6199, 3.3869, 10.7796], [12.8308, 7.9971, 11.1485], [14.5228, 1.6401, 14.074], [12.7452, 6.3721, 14.3024], [18.2843, 3.3674, 10.7479], [3.6506, -0.1243, 11.215], [18.3565, 1.6157, 14.0654], [4.0345, -0.027, 15.0118], [9.1415, -4.761, 10.7611], [7.3161, -0.1532, 11.0892], [21.9374, 1.6922, 14.0799], [7.3409, -1.9028, 14.2095], [12.7972, -4.7511, 10.7793], [10.9468, -0.1515, 11.0999], [12.7131, -6.3419, 14.083], [10.8996, -1.7559, 14.2883]]}}}}, "for reference, copper's vacancy on (111), calculated alike": {"migration barrier, eV": {"r²SCAN": 0.74, "PBEsol": 0.75, "RPBE": 0.63}, "activation energy, with its formation, eV": {"r²SCAN": 1.61, "PBEsol": 1.68, "RPBE": 1.35}}, "doubts": ["Some of these results are doubtful; see the notes after them."], "notes_on_the_results": {"doubts": ["The potential's search left paths untried or unsettled that might be lower.", "On the potential it also had a lower form that was too wide, deep or tangled to be followed.", "The search found other magnetic states, lower by up to 0.02 eV in r²SCAN. Their energies are used, but their structures weren't relaxed again. r²SCAN tends to overstate metals' magnetism.", "We chose this cut among ideal ones. ", "In r²SCAN the Si adatom on (021) forms for under 0.15 eV, so in equilibrium this face wouldn't stay as it was cut."]}, "run_times": ["r²SCAN relaxation of the crystal, and its stresses in each functional, in the DFT code (6 atoms): 218 s on 16 vCPUs (AMD EPYC).", "r²SCAN relaxation of the clean face in the DFT code (18 atoms): 26 s on 16 vCPUs (Intel Xeon).", "r²SCAN relaxation, 54 runs (89 to 126 atoms): 9 to 20 s each on one H100.", "r²SCAN single point, with a search for lower electronic states, in the DFT code, 84 runs (89 to 126 atoms): 18 to 71 s each on one H100.", "PBEsol single point, with a search for lower electronic states, in the DFT code (90 atoms): 80 s on 16 vCPUs (Intel Xeon).", "RPBE single point, with a search for lower electronic states, in the DFT code (90 atoms): 84 s on 16 vCPUs (Intel Xeon).", "r²SCAN vibrations in the DFT code (90 atoms): 3,028 s on 16 vCPUs (Intel Xeon).", "search for forms and paths on a learned potential, 2 runs (89 to 125 atoms): 6,642 to 10,987 s each on 16 vCPUs (AMD EPYC).", "r²SCAN single points on proposed structures in the DFT code, 23 runs (89 to 125 atoms): 12 to 31 s each on one H100.", "r²SCAN climbing-image elastic band in the DFT code, 68 runs (89 to 125 atoms): 20 to 246 s each on one H100.", "PBEsol single point, with a search for lower electronic states, in the DFT code, 83 runs (89 to 126 atoms): 11 to 29 s each on one H100.", "RPBE single point, with a search for lower electronic states, in the DFT code, 83 runs (89 to 126 atoms): 12 to 35 s each on one H100.", "r²SCAN vibrations, for some of the atoms, in the DFT code, 50 runs (89 to 125 atoms): 86 to 194 s each on one H100.", "search for forms and paths on a learned potential, 2 runs (89 atoms): 6,664 to 8,794 s each on 32 vCPUs (AMD EPYC).", "r²SCAN vibrations in the DFT code (126 atoms): 91 s on one H100."]}